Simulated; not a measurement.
{"formula": "Zr2BiAs", "space_group": "P6_3/mmc", "property": "relaxed structure and formation energy", "method": {"name": "r²SCAN", "program": "our DFT code", "known_error": "On compounds other than oxides and halides in our tests, it missed measured formation enthalpies by 0.06 eV per atom and volumes by 1.6% on average. Its competing phases and elements may have used any of our builds. Put on one zero, their energies agreed within 0.13 meV per atom in nine of ten, but about one magnetic run in fifty ended in another state."}, "notes": ["A learned potential took the relaxation's first steps, and DFT finished it. No distortion of lower symmetry was looked for, except any that an order of spins or orbitals brings, so the crystal may be unstable against one.", "The values with spin–orbit coupling rest on a further run, with no atom moved. All the others leave it out. In our tests on six compounds, our DFT code and VASP differed by 0.01 eV per atom on average in the coupling's effect on the formation energy.", "The hull is built from a list of measured and predicted phases of these elements, in the same method. Most of those were relaxed by a learned potential and then loosely by DFT, which in a few left the potential's cell as it was.", "In our tests the cohesive energies of 22 transition metals missed by 0.4 eV per atom on average, and a compound carries its elements' errors in proportion.", "Without spin–orbit coupling, which lowers free atoms of Tl, Pb, Bi and Po, the cohesive energy is too high.", "The states at the Fermi level are averaged over about 0.1 eV.", "Our list of phases has no other structure of this formula, so none was compared."], "values": {"formation_energy_eV_per_atom": -0.968, "energy_above_hull_meV_per_atom": 0, "cohesive_energy_eV_per_atom": 5.1, "band_gap_eV": 0.0, "states_at_fermi_level_per_eV_per_atom": 0.28, "unenhanced_sommerfeld_coefficient_mJ_per_K2_per_mol_of_atoms": 0.65, "density_g_per_cm3": 8.37, "volume_Å3_per_atom": 23.13, "magnetic_order": "none", "formation_energy_with_spin_orbit_eV_per_atom": -0.956, "band_gap_with_spin_orbit_eV": 0.0, "states_at_fermi_level_with_spin_orbit_per_eV_per_atom": 0.27, "dimensions_of_bonding": 3, "is_polar": false, "nearest_neighbours_Å": {"Zr–As": 2.69, "Zr–Bi": 3.03}, "neighbours": {"Zr": "3 As at 2.69 Å, 3 Bi at 3.03 Å and 3 Zr at 3.63 Å", "Bi": "6 Zr at 3.03 Å [trigonal prism]", "As": "6 Zr at 2.69 Å [AsZr₆ octahedron, angles 85 to 95°]"}, "shortest_distances_of_other_pairs_Å": {"Bi–Bi": 3.97}, "lowest_mixture_of_other_formulas": [{"formula": "ZrAs", "space_group": "P6_3/mmc", "share_of_atoms": 0.5, "formation_energy_eV_per_atom": -1.332, "structure_is_from": "the Materials Project"}, {"formula": "ZrBi", "space_group": "Cmcm", "share_of_atoms": 0.5, "formation_energy_eV_per_atom": -0.477, "structure_is_from": "the Materials Project"}], "energy_above_that_mixture_meV_per_atom": -64}, "structure": {"cell": {"a": 3.966, "c": 13.587}, "sites": [["Zr", "4f", "1/3", "2/3", 0.6035], ["Bi", "2c", "1/3", "2/3", 0.25], ["As", "2a", 0, 0, 0]], "relaxed_in": "r²SCAN", "before_relaxation": {"source": "a calculated one, made by putting other elements into a structure from the Materials Project or the Crystallography Open Database and relaxing it with the learned potential PET-OMat", "space_group": "P6_3/mmc", "cell": {"a": 3.979, "c": 13.655}, "sites": [["Zr", "4f", "1/3", "2/3", 0.6025], ["Bi", "2c", "1/3", "2/3", 0.25], ["As", "2a", 0, 0, 0]]}}, "notes_on_the_results": {"notes": ["Through its 3 As, Zr shares edges with 3 Zr, and corners with 9 Zr (Zr–As–Zr 95 to 180°). That count leaves out Bi.", "The formation energy is relative to ω-Zr (lower in r²SCAN than its usual form), rhombohedral Bi and black As (not its usual form).", "The relaxed crystal is itself among the listed phases, one from OQMD.", "No lower state came from starting with parallel spins.", "Its electrons could fill whole bands, but these overlap the next by at least 0.70 eV."]}, "run_times": {"relaxation_and_ground_state": ["The learned potential PET-MAD, first guess at the structure, which DFT may not use (8 atoms): 10 s on 4 vCPUs (AMD EPYC).", "Our DFT code, r²SCAN single point, 5 runs (8 atoms): from 7 s (243 k-points, light settings) to 12 s (588 k-points) on 4 vCPUs (AMD EPYC), summing to 47 s.", "Our DFT code, r²SCAN relaxation (8 atoms, 300 k-points, 4 steps): 12 s on 4 vCPUs (AMD EPYC).", "Our DFT code, r²SCAN single point with band energies, 3 runs (8 atoms, 300 k-points): from 11 s (bands at 28 k-points) to 20 s (bands at 123 k-points) on 4 vCPUs (AMD EPYC), summing to 44 s.", "Our DFT code, r²SCAN single point with band energies (8 atoms, 300 k-points, bands at 359 k-points): 13 s on 16 vCPUs (AMD EPYC).", "Our DFT code, r²SCAN single point with density of states (8 atoms, 192 k-points, 1,536-point k-mesh for the density of states): 16 s on 4 vCPUs (AMD EPYC).", "Our DFT code, r²SCAN+SOC single point with density of states (8 atoms, 192 k-points, 1,536-point k-mesh for the density of states): 22 s on 16 vCPUs (AMD EPYC).", "Together these used 18 vCPU-minutes."]}}